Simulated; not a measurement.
{"formula": "AsSe2", "space_group": "C2/m", "property": "large polarons", "method": {"name": "r²SCAN+rVV10, by Fröhlich's model and Feynman's solution of it, from the band masses, the Born charges and the vibrations at Γ, with the response to a field in r²SCAN", "program": "dft", "known_error": "In our tests on six simple semiconductors and halides, the electrons' coupling lay within 20% of the value that follows from measurements in five (listed by Devreese, arXiv:cond-mat/0004497) and was half of it in CuCl (whose measured phonon we took from memory), and holes, edges of d or f bands and compounds of Pb, Bi or Po weren't tested."}, "notes": ["Spin–orbit coupling is left out. Where an edge is made of the levels of As or Se, other than s levels, it can change that carrier's mass severalfold, and the other values change with the mass.", "Masses are in electron masses, at the polar phonons' energy from each band edge, and α is the Fröhlich coupling. The model leaves out short-range forces, which can trap a carrier whatever its α.", "Here k is in the reciprocal vectors of the cell that is given."], "caution": "Some of these results are doubtful; see the notes after them.", "values": {"electron_frohlich_coupling": null, "electron_polaron_binding_meV": null, "electron_polaron_mass_m_e": null, "hole_frohlich_coupling": null, "hole_polaron_binding_meV": null, "hole_polaron_mass_m_e": null, "mean_longitudinal_polar_phonon_meV": null}, "structure": {"cell": {"a": 14.973, "b": 3.851, "c": 5.711, "beta": 111.29}, "sites": [["As", "4i", 0.1567, 0, 0.0564], ["Se", "4i", 0.2096, 0, 0.7109], ["Se", "4i", 0.4726, 0, 0.1706]], "relaxed_in": "r²SCAN+rVV10", "starting_structure": "a calculated one from the Alexandria database"}, "ground_state": {"method": "r²SCAN+rVV10", "program": "dft", "energy_above_hull_meV_per_atom": 41, "magnetic_order": "none"}, "notes_on_the_results": {"notes": ["A vibration at Γ is imaginary, at 78i cm⁻¹, so the crystal would distort. That vibration's kinetic energy is 67% As and 33% Se.", "ε∞ is 13.40. What follows is for the undistorted crystal, and leaves out any vibration that stays imaginary with the long wave's own field. By the others, 1/ε∞ − 1/ε₀, as a mean over directions, is 0.112. The longitudinal polar modes that screen most lie between 2 and 25 meV. One mean stands for them only roughly. Of all this, only ε∞ counts as a value.", "Electrons, at a point near k = (0.67, 0, 0.33): the conductivity mass is 0.25, and α uses ⟨√m⟩² = 0.27. Summed over the polar modes, α is 3.01, and with a mean phonon of 7 meV the length √(ħ/2mω) is 43.4 Å. The polaron is bound by 23.2 meV, and its mass is 0.46. By direction and band, the masses run from about 0.16 to 0.71 or more, so one mass stands for them only roughly. None of these numbers for the electrons counts as a value, since the crystal would distort.", "Holes, at a point near k = (1.1, 0.18, −0.35): the conductivity mass is 0.42, and α uses ⟨√m⟩² = 0.58. Summed over the polar modes, α is 4.36, and with a mean phonon of 7 meV the length √(ħ/2mω) is 30.0 Å. The polaron is bound by 33.6 meV, and its mass is 2.9. With the band's anisotropy, the coupling is taken to add to the polaron's mass as α = 5.99 would in a round band. By direction and band, the masses run from about 0.18 to 2.5 or more, so one mass stands for them only roughly. The polaron's mass is unsure, since at so strong a coupling it rises steeply with any error in α, and the carrier may trap itself. Another valley at a point near k = (1, 0.3, −0.5), 0.15 eV further from the gap, is left out. None of these numbers for the holes counts as a value, since the crystal would distort.", "With so narrow a calculated gap, ε∞ and a light band's mass can be far off, and the polarons' values with them.", "The remaining notes are on the crystal's structure and ground state.", "Another structure of this formula, one from Alexandria in space group C2, lies 26 meV per atom below the crystal.", "At its size, the gap in r²SCAN+rVV10 is typically 20 to 40% too narrow, by our tests, and can be under half the real one."]}, "run_times": {"this_property": ["r²SCAN+rVV10 finite-difference Γ-point phonons with their ground state (6 atoms, 196 k-points): 60 s on 16 vCPUs (AMD EPYC).", "r²SCAN DFPT permittivity and Born charges with their ground state (6 atoms, 196 k-points, 1,176-point k-mesh for the density and further k-points of its own for the field's response): 83 s on 16 vCPUs (AMD EPYC).", "r²SCAN+rVV10 single point with band energies, 2 runs (6 atoms, 196 k-points): 8 s (bands at 197 k-points) and 10 s (bands at 393 k-points) on 16 vCPUs (AMD EPYC).", "r²SCAN+rVV10 single point with band energies, 5 runs (6 atoms, 196 k-points): from 8 s (bands at 1 k-point) to 10 s (bands at 17 k-points) on 4 vCPUs (AMD EPYC), summing to 46 s.", "Together these used 46 vCPU-minutes."]}}